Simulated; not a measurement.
{"formula": "C4H9Br2NO2", "space_group": "P2_12_12_1", "property": "relaxed structure and formation energy", "method": {"name": "r²SCAN+rVV10", "program": "dft", "known_error": "On molecular and organic crystals with hydrogen in our tests, none with a Hubbard U, it put 14 formation energies 0.1 eV per atom below their measured enthalpies, and made volumes 5% too small, on average. Its competing phases and elements may have used any of our builds. Put on one zero, their energies agreed within 0.13 meV per atom in nine of ten, but about one magnetic run in fifty ended in another state."}, "notes": ["The hull is built from a list of measured and predicted phases of these elements, in the same method. Most of those were relaxed by a learned potential and then loosely by DFT, which in a few left the potential's cell as it was.", "The formation energy leaves out zero-point energy, which matters with so much hydrogen, and in our tests those of compounds rich in N–H bonds lay 0.06 to 0.19 eV per atom below their measured enthalpies.", "The cohesive energy is relative to free atoms, and not to free molecules.", "An organic compound can lie far above the hull and still keep, since its bonds change only over high barriers.", "The groups are judged by their atoms' distances, and leave out bonds to metals.", "A label such as C1 counts that element's sites, in the structure's order.", "The formation energy is relative to graphite, H₂ molecules, O₂ molecules, N₂ molecules and solid Br₂.", "Our list of phases has no other structure of this formula, so none was compared.", "In a crystal of molecules, the gap in r²SCAN+rVV10 was typically 35 to 45% narrower than by G₀W₀ in our tests."], "values": {"formation_energy_eV_per_atom": -0.423, "energy_above_hull_meV_per_atom": 190, "cohesive_energy_eV_per_atom": 4.05, "band_gap_eV": 4.67, "gap_is_direct": false, "least_direct_gap_eV": 4.69, "density_g_per_cm3": 2.09, "volume_Å3_per_atom": 11.58, "magnetic_order": "none", "covalent_groups_of_non_metals_per_formula_unit": {"C4H9BrNO2": 1}, "dimensions_of_bonding": 0, "is_polar": false, "nearest_neighbours_Å": {"H–N": 1.04, "C–H": 1.09, "C–O": 1.21, "C–Br": 1.96, "H–Br": 2.2}, "neighbours": {"C1": "1 H at 1.09 Å, 1 N at 1.48 Å and 2 C at 1.51 and 1.52 Å", "C2": "2 H at 1.09 Å (112° apart), 1 C at 1.51 Å and 1 Br at 1.96 Å (C–C–Br 111°)", "C3": "3 H at 1.09 Å and 1 O at 1.44 Å", "C4": "2 O at 1.21 and 1.32 Å (126° apart) and 1 C at 1.52 Å", "H1": "1 N at 1.05 Å, facing 1 Br at 2.20 Å (N–H···Br 170°)", "H2, H3, H5, H6, H7 and H8": "1 C at 1.09 Å", "H4 and H9": "1 N at 1.04 Å, facing 1 Br at 2.28 to 2.37 Å (N–H···Br 154 to 168°)", "O1": "1 C at 1.21 Å", "O2": "2 C at 1.32 and 1.44 Å (116° apart)", "N": "3 H (2 at 1.04 and 1 at 1.05 Å) and 1 C at 1.48 Å", "Br1": "1 H at 2.20 Å", "Br2": "1 C at 1.96 Å"}, "lowest_mixture_of_other_formulas": [{"formula": "NH4Br", "space_group": "P-43m", "share_of_atoms": 0.333, "formation_energy_eV_per_atom": -0.6, "structure_is_from": "the Materials Project"}, {"formula": "(H3O)Br·2H2O", "space_group": "Cc", "share_of_atoms": 0.306, "formation_energy_eV_per_atom": -0.978, "structure_is_from": "the Materials Project"}, {"formula": "C", "share_of_atoms": 0.222}, {"formula": "(H3O)Br", "space_group": "R3m", "share_of_atoms": 0.139, "formation_energy_eV_per_atom": -0.827, "structure_is_from": "the Materials Project"}], "energy_above_that_mixture_meV_per_atom": 190}, "measured": ["Measured at 153 K: a = 5.253 Å, b = 11.825 Å and c = 13.896 Å (Kraehmer and Rehder, Dalton transactions, 2012; COD 7018869). The relaxed volume is 3.4% smaller. In the measured cell, the relaxed fractional coordinates put every atom but H within 0.23 Å of its measured place, and every H within 0.32 Å. A measured place of H is often rough, above all where it was found with X-rays, which hardly see H and put it too near the atom that it is bonded to.", "Measured: volume 11.99 Å³/atom (153 K, diffraction)."], "structure": {"cell": {"a": 5.163, "b": 11.712, "c": 13.793}, "sites": [["C", "4a", -0.0039, 0.1505, 0.2001], ["C", "4a", 0.0878, 0.5293, 0.2799], ["C", "4a", 0.1511, 0.7967, 0.9282], ["C", "4a", 0.2113, 0.191, 0.2666], ["H", "4a", 0.0614, 0.6341, 0.4478], ["H", "4a", 0.0361, 0.3298, 0.5951], ["H", "4a", 0.1426, 0.704, 0.9359], ["H", "4a", 0.1061, 0.2523, 0.0823], ["H", "4a", 0.1736, 0.705, 0.2887], ["H", "4a", 0.157, 0.52, 0.2059], ["H", "4a", 0.2106, 0.8372, 0.9955], ["H", "4a", 0.2321, 0.5014, 0.3322], ["H", "4a", 0.2456, 0.875, 0.5827], ["O", "4a", 0.0891, 0.7673, 0.7369], ["O", "4a", 0.1517, 0.1734, 0.3584], ["N", "4a", 0.0817, 0.1661, 0.0987], ["Br", "4a", 0.0947, 0.4337, 0.0217], ["Br", "4a", 0.206, 0.9242, 0.2094]], "relaxed_in": "r²SCAN+rVV10", "before_relaxation": {"source": "a measured one from the Crystallography Open Database", "space_group": "P2_12_12_1", "cell": {"a": 5.253, "b": 11.825, "c": 13.896}, "sites": [["C", "4a", 0.0178, 0.1472, 0.1983], ["C", "4a", 0.0738, 0.5285, 0.2829], ["C", "4a", 0.138, 0.8081, 0.9255], ["C", "4a", 0.2331, 0.1826, 0.264], ["H", "4a", 0.0183, 0.6338, 0.4434], ["H", "4a", 0.022, 0.3438, 0.5944], ["H", "4a", 0.1135, 0.7262, 0.9309], ["H", "4a", 0.125, 0.237, 0.0847], ["H", "4a", 0.1283, 0.6997, 0.2903], ["H", "4a", 0.1468, 0.524, 0.2173], ["H", "4a", 0.1904, 0.8386, 0.988], ["H", "4a", 0.2096, 0.509, 0.3295], ["H", "4a", 0.2485, 0.8753, 0.5878], ["O", "4a", 0.0662, 0.7833, 0.7353], ["O", "4a", 0.1664, 0.1684, 0.3546], ["N", "4a", 0.1022, 0.1621, 0.097], ["Br", "4a", 0.1134, 0.428, 0.0241], ["Br", "4a", 0.2039, 0.9207, 0.2053]]}}, "notes_on_the_results": {"notes": ["DFT reaches this structure both by itself and after a learned potential has taken the relaxation's first steps. No distortion of lower symmetry was looked for, except any that an order of spins or orbitals brings, so the crystal may be unstable against one.", "The strongest bonds, judged by their lengths, form separate C₄H₉O₂NBr groups and single Br atoms, and the shortest contact between those is H–Br at 2.20 Å. Between atoms other than H it is O–Br at 3.08 Å.", "No moments survive from a start with parallel spins.", "The band gap is indirect, from a point near k = (0.2, 0, 0) to the zone-boundary point k = (0.5, 0, 0.5). The least direct gap lies at a point near k = (0.4, 0, 0). Here k is in the reciprocal axes of the conventional cell."]}, "run_times": {"relaxation_and_ground_state": ["The learned potential PET-MAD, first guess at the structure, which DFT may not use (72 atoms): 40 s on 4 vCPUs (AMD EPYC).", "r²SCAN+rVV10 single point, 2 runs (72 atoms, 12 k-points, spin-polarised): 21 to 34 s each on 16 vCPUs (Intel Xeon).", "r²SCAN+rVV10 relaxation, 3 runs (72 atoms): from 36 s (8 k-points, 11 steps) to 97 s (12 k-points, 16 steps) on 16 vCPUs (Intel Xeon), summing to 3.0 min.", "r²SCAN+rVV10 single point with band energies, 3 runs (72 atoms, 12 k-points): from 26 s (bands at 12 k-points) to 2.4 min (bands at 58 k-points) on 16 vCPUs (Intel Xeon), summing to 3.6 min.", "Together these used 2.1 vCPU-hours."]}}